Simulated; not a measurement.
{"formula": "Sr2PdAl6", "space_group": "P-3m1", "property": "plasma frequency and Fermi velocity", "method": {"name": "r²SCAN", "program": "The DFT code and BoltzTraP2 26.3.1", "known_error": "In our tests on 28 metals, its plasma frequencies missed the measured ones by 13% in the median and were mostly too high, most of all in the magnets Fe and FeSn, at 1.7 and 2.6 times the measured."}, "notes": ["BoltzTraP2 interpolated the bands from 352 irreducible k-points. The sums over the Fermi surface are at 300 K, without spin–orbit coupling. The plasma frequency is Drude's, unscreened. All electrons are taken to have one mean free path λ, which isn't calculated. Correlations that make electrons heavier are left out."], "structure": {"cell": {"a": 5.916, "c": 6.295}, "sites": [["Sr", "2d", "1/3", "2/3", 0.1262], ["Pd", "1a", 0, 0, 0], ["Al", "6i", 0.1646, 0.8354, 0.667]], "relaxed_in": "r²SCAN", "starting_structure": "a calculated one from the Alexandria database"}, "values": {"plasma_frequency_eV": 4.16, "rms_fermi_velocity_1e5_m_per_s": 5.76, "resistivity_times_mean_free_path_1e-16_ohm_m2": 17.4, "lowest_plasma_frequency_eV": 4.05, "highest_plasma_frequency_eV": 4.36, "resistivity_times_mean_free_path_along_best_axis_1e-16_ohm_m2": 15.8, "resistivity_times_mean_free_path_along_worst_axis_1e-16_ohm_m2": 18.4}, "ground_state": {"method": "r²SCAN", "program": "dft", "energy_above_hull_meV_per_atom": 108, "magnetic_order": "none"}, "notes_on_the_results": {"notes": ["The plasma frequency is 4.05 eV in the ab plane and 4.36 along c, with a root mean square of 4.16. On their own k-mesh, these sums have 0.42 states per eV and atom at the Fermi level.", "The resistivity times λ is 18.4 × 10⁻¹⁶ Ω m² in the ab plane and 15.8 along c, with a harmonic mean of 17.4."]}, "run_times": {"this_property": ["r²SCAN single point with band energies (9 atoms, 336 k-points, bands at 62 k-points): 21 s on 4 vCPUs (Intel Xeon).", "r²SCAN single point with band energies, 4 runs (9 atoms, 336 k-points): from 5 s to 10 s (both of those: bands at 320 k-points) on 16 vCPUs, summing to 30 s.", "BoltzTraP2, band interpolation and Boltzmann transport, 3 runs (9 atoms, 5 bands): from 5 s (131 irreducible k-points) to 6 s (62 irreducible k-points) on 4 vCPUs (AMD EPYC), summing to 16 s.", "Together these used 10 vCPU-minutes."]}}